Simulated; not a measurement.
{"formula": "Y6C2PSe3", "space_group": "C2/m", "property": "surface energy and work function", "of": {"face": "(0 0 1)", "terminations": ["P, with Y at 0.92 Å beneath it as cut", "Y, with Se at 0.36 Å beneath it as cut"]}, "method": {"name": "r²SCAN on a slab", "program": "dft", "known_error": "In our r²SCAN tests, work functions were 0.2 eV too low on average and up to 0.7 (37 faces of 16 crystals), and five elements' mean surface energies within 21% of measurement; compounds' are untested."}, "notes": ["The surface stress is rough: in our test on one face of a metal, it went from 0.8 to 1.9 N/m with the mesh and the thickness.", "The slab's two sides differ, so its energy and stress are their means, and any pair of numbers is in the order of the terminations.", "The slab is bare and stoichiometric. A learned potential (PET-OMat) chose its cut and starting positions, from which r²SCAN relaxed it, with its middle held. A reconstruction may have been missed, and no other thickness was tried."], "structure": {"cell": {"a": 17.236, "b": 3.855, "c": 7.982, "beta": 105.36}, "sites": [["Y", "4i", 0.1675, 0, 0.1202], ["Y", "4i", 0.1783, 0, 0.5587], ["Y", "4i", 0.4825, 0, 0.7492], ["C", "4i", 0.3308, 0, 0.6634], ["P", "2a", 0, 0, 0], ["Se", "2c", 0, 0, 0.5], ["Se", "4i", 0.3372, 0, 0.1677]], "relaxed_in": "r²SCAN", "starting_structure": "a calculated one from the Alexandria database", "slab": {"atoms": 24, "thickness_A": 15.4, "surface_cell": {"a": 3.85, "b": 8.83, "gamma": 77.4}}}, "values": {"mean_surface_energy_J_per_m2": 1.68, "work_function_eV": [5.57, 3.49], "mean_tensile_surface_stress_averaged_over_directions_N_per_m": 1.0, "outer_atoms_move_out_from_slab_middle_A": [{"P": 0.12}, {"Y": -0.22}]}, "ground_state": {"method": "r²SCAN", "program": "dft", "energy_above_hull_meV_per_atom": 4, "magnetic_order": "none"}, "notes_on_the_results": {"notes": ["The cut breaks 12.0 Y–Se (2.98 Å) and 9.0 Y–P (2.74 to 2.79 Å) bonds per nm², for the two new faces together.", "Another cut of this face gives 1.46 J/m²."]}, "run_times": {"this_property": ["The learned potential PET-OMat, first guess at the structure, which DFT may not use (12 atoms): 10 s on 4 vCPUs (AMD EPYC).", "The learned potential PET-OMat, screening and relaxations of candidate slabs, 3 runs (at most 112 atoms): from 34 s (1 face) to 2.8 min (16 faces) on 16 vCPUs (Intel Xeon), summing to 4.1 min.", "r²SCAN relaxation in a fixed cell, 5 runs (cell with vacuum): from 30 s (24 atoms, 50 k-points, 4 steps) to 62 s (48 atoms, 20 k-points, 5 steps) on 16 vCPUs (AMD EPYC), summing to 3.9 min.", "r²SCAN single point, 9 runs: from 25 s (12 atoms, 840 k-points) to 93 s (48 atoms, 48 k-points, cell with vacuum) on 16 vCPUs (AMD EPYC), summing to 8.4 min.", "Together these used 4.4 vCPU-hours.", "These runs were for 5 cuts of its faces together."]}}